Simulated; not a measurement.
{"formula": "MgCoGeO4", "space_group": "Imma", "property": "magnetic ground state among collinear orders", "method": {"name": "r²SCAN+U (U = 2.3 eV on Co)", "program": "dft", "known_error": "On oxides and halides with a U in our tests, it told rightly whether a magnet has a net moment or is an antiferromagnet in 158 of 184, missed measured ordered moments by 0.3 μB on average, and gave an order to 10 of 11 that really have none. Its competing phases and elements may have used any of our builds. Put on one zero, their energies agreed within 0.13 meV per atom in nine of ten, but about one magnetic run in fifty ended in another state."}, "notes": ["The moments are spins alone, and a site's is that within a sphere whose radius is about 0.4 of its atom's shortest bond.", "A label such as O1 counts that element's sites, in the structure's order.", "In our tests on oxides, the gap in r²SCAN with a U missed measured ones by 0.5 eV on average, and was about as often too wide as too narrow."], "caution": "Some of these results are doubtful; see the notes after them.", "values": {"magnetic_order": "antiferromagnetic", "kind_of_order_is_decided_in_this_method": true, "net_moment_μB_per_formula_unit": 0.0, "site_moments_μB": {"Co": [2.58, -2.58], "O1": [0.03, -0.03]}, "list_of_orders": [{"order": "the ground state's order (spins opposed in all of the Co–Co pairs at 2.93 Å, none at 5.19 Å and none at 5.84 Å)", "energy_meV_per_magnetic_atom": -7.4}, {"order": "spins opposed in all of the Co–Co pairs at 2.93 Å, half at 5.19 Å and all at 5.84 Å", "energy_meV_per_magnetic_atom": -5.9}, {"order": "spins opposed in half of the Co–Co pairs at 2.93 Å, half at 5.19 Å and all at 5.84 Å", "energy_meV_per_magnetic_atom": -5.7}, {"order": "spins opposed in half of the Co–Co pairs at 2.93 Å, half at 5.19 Å and none at 5.84 Å", "energy_meV_per_magnetic_atom": -5.1}, {"order": "parallel spins", "energy_meV_per_magnetic_atom": 0}]}, "structure": {"cell": {"a": 5.84, "b": 5.854, "c": 8.58}, "sites": [["Mg", "4e", 0, 0.25, 0.611], ["Co", "4a", 0, 0, 0], ["Ge", "4c", 0.25, 0.25, 0.25], ["O", "8h", 0, 0.0278, 0.2499], ["O", "8i", 0.2409, 0.25, 0.0339]], "relaxed_in": "r²SCAN+U (U = 2.3 eV on Co)", "starting_structure": "a calculated one from the Alexandria database"}, "ground_state": {"method": "r²SCAN+U", "program": "dft", "energy_above_hull_meV_per_atom": 38}, "notes_on_the_results": {"notes": ["By their coarse meshes of k-points, the list's energies can be several meV off.", "Spins are opposed in all of the Co–Co pairs at 2.93 Å. The spins form alternating (010) layers, 2.9 Å apart.", "This is the lowest state found from nine collinear starts. The list's distances and energies, per Co, are from rougher runs with fewer k-points, on the structure relaxed from parallel spins. With the two compared states relaxed and with the full k-points, this state lies 7.5 meV per Co below parallel spins. The list leaves out further states, from −4.8 up.", "The electrons with a U may settle in several states, and this is the lowest that a search found in this cell."]}}